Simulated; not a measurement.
{"formula": "Zn3GaRhO6", "space_group": "R3m", "property": "Seebeck coefficient against doping and temperature", "of": {"carriers": "electrons"}, "method": {"name": "Boltzmann equation at a constant relaxation time, on HSE06's bands with spin–orbit coupling, as our own script fitted them to its levels and r²SCAN's", "program": "The DFT code and BoltzTraP2 26.3.1", "known_error": "In our tests on 16 doped crystals with gaps under 1 eV in r²SCAN, it missed 66 measured coefficients by 20 μV/K in the median, and nine in ten by under 70. Our checks add no k-points between the lines that a note describes, so a value can occasionally be off by several times what they show, above all where many bands cross near an edge, as in a supercell."}, "notes": ["Each mass is that of one parabolic band with as many electrons and the same conductivity or Seebeck coefficient.", "The values without an axis are for grains of all orientations side by side.", "While one sign of carrier conducts, the coefficient depends on how the relaxation time changes with energy, and not on its length. The second set of values has scattering in proportion to the density of states, which in doped crystals missed measurements by more, nearly always falling short, and sometimes had the wrong sign.", "The highest power factor is sought among the dopings of 10¹⁷ to 10²¹ per cm³ that give the coefficient the carriers' own sign, and leave the Fermi level within 0.5 eV of the gap.", "Doping only moves the Fermi level in the static crystal's bands, which is crude at 10²¹ per cm³. Phonon drag and polarons are left out, and whether the crystal can be so doped or so heated isn't calculated.", "The remaining notes are on the crystal's structure and ground state.", "The gap of an oxide of Zn, Cd, In or tetravalent Sn in r²SCAN is often half the real one."], "caution": "Some of these results are doubtful; see the notes after them.", "values": {"net_doping_per_cm3": [1e+18, 1e+19, 1e+20, 1e+21], "seebeck_coefficient_microvolt_per_K": {"300 K": [-358, -172, -50, null], "600 K": [-449, -255, -94, null], "900 K": [-502, -306, -129, null]}, "seebeck_coefficient_with_scattering_by_density_of_states_microvolt_per_K": {"300 K": [-311, -131, -20, null], "600 K": [-396, -204, -55, null], "900 K": [-448, -253, -88, null]}, "seebeck_coefficient_by_axis_microvolt_per_K": {"a": {"300 K": [-360, -175, -56, null], "600 K": [-455, -262, -104, null], "900 K": [-512, -316, -140, null]}, "c": {"300 K": [-352, -166, -28, null], "600 K": [-429, -234, -53, null], "900 K": [-466, -268, -74, null]}}, "conductivity_over_relaxation_time_1e18_per_ohm_m_s": {"300 K": [0.079, 0.78, 6.7, null], "600 K": [0.074, 0.73, 6.4, null], "900 K": [0.068, 0.67, 6.0, null]}, "conductivity_over_relaxation_time_by_axis_1e18_per_ohm_m_s": {"a": {"300 K": [0.087, 0.86, 8.0, null], "600 K": [0.084, 0.83, 7.8, null], "900 K": [0.08, 0.8, 7.6, null]}, "c": {"300 K": [0.063, 0.61, 4.2, null], "600 K": [0.054, 0.52, 3.5, null], "900 K": [0.044, 0.42, 2.9, null]}}, "fermi_level_above_the_conduction_band_bottom_eV": {"300 K": [-0.04, 0.03, 0.2, null], "600 K": [-0.14, -0.01, 0.19, null], "900 K": [-0.26, -0.08, 0.17, null]}, "conductivity_mass_in_electron_masses": {"300 K": [0.36, 0.36, 0.42, null], "600 K": [0.38, 0.39, 0.44, null], "900 K": [0.41, 0.42, 0.47, null]}, "seebeck_mass_in_electron_masses": {"300 K": [0.35, 0.35, 0.36, null], "600 K": [0.35, 0.35, 0.36, null], "900 K": [0.36, 0.36, 0.36, null]}, "highest_power_factor_over_relaxation_time_1e10_W_per_m_K2_s": {"300 K": 2.4, "600 K": 6.3, "900 K": 10}, "doping_at_that_power_factor_per_cm3": {"300 K": 2e+19, "600 K": 4e+19, "900 K": 7e+19}, "seebeck_coefficient_at_that_power_factor_microvolt_per_K": {"300 K": -130, "600 K": -143, "900 K": -153}, "gap_of_these_bands_eV": 2.3}, "structure": {"cell": {"a": 3.224, "c": 41.029}, "sites": [["Zn", "3a", 0, 0, 0], ["Zn", "3a", 0, 0, 0.1286], ["Zn", "3a", 0, 0, 0.5258], ["Ga", "3a", 0, 0, 0.3976], ["Rh", "3a", 0, 0, 0.2629], ["O", "3a", 0, 0, 0.0644], ["O", "3a", 0, 0, 0.1766], ["O", "3a", 0, 0, 0.3493], ["O", "3a", 0, 0, 0.4461], ["O", "3a", 0, 0, 0.5735], ["O", "3a", 0, 0, 0.9524]], "relaxed_in": "r²SCAN", "starting_structure": "a calculated one, made by putting other elements into a structure from the Materials Project or the Crystallography Open Database and relaxing it with the learned potential PET-OMat"}, "ground_state": {"method": "r²SCAN", "program": "dft", "energy_above_hull_meV_per_atom": 32, "magnetic_order": "none"}, "notes_on_the_results": {"notes": ["The bands are r²SCAN's, corrected by a fit to HSE06's own levels at 50 k-points. Near the edges the fit misses a point that is left out of it by about 1 meV, on average.", "The bands have a gap of 2.30 eV, against a gap of 0.85 eV in r²SCAN with spin–orbit coupling.", "The sums count the calculated bands' states within 1.2 eV of the band edges, with BoltzTraP2's limit on the Fermi function's argument (fd._FD_XMAX) set to 60. For the second set, our script finds the mean squared velocity at each energy in bins of 0.005 meV, on up to eight randomly shifted k-meshes.", "BoltzTraP2 interpolated the bands from 967 k-points that symmetry leaves distinct, and misses further points near the edges by about 1 meV. The crystal's lattice planes lie up to 13.7 Å apart, so each k-point near a band edge was put on a line of 16 across the zone, at right angles to those planes. As a check, the sums were repeated with lines of half as many, and with a Fourier series that is smoother from one line to the next, each time with other random shifts. That changes the given tables of Seebeck coefficients and conductivities by 1% or less, with a coefficient's size taken as at least 86 μV/K and at most 500.", "A null Seebeck coefficient at one doping is where the Fermi level would lie over 0.5 eV beyond the gap, which wasn't calculated."]}, "run_times": {"this_property": ["r²SCAN+SOC single point with band energies, 4 runs (11 atoms, 196 k-points): from 5 s (bands at 5 k-points) to 29 s (bands at 66 k-points) on 16 vCPUs, summing to 65 s.", "Gaussian-process model of a hybrid's correction to the bands, 3 runs: 2 s each on 4 vCPUs (AMD EPYC), summing to 6 s.", "HSE06+SOC single point with band energies, 2 runs (11 atoms, 25 k-points, light settings): 2.6 min (bands at 20 k-points) and 5.1 min (bands at 25 k-points) on 16 vCPUs (Intel Xeon).", "r²SCAN+SOC single point with band energies, 6 runs (11 atoms, 196 k-points): from 76 s to 2.6 min (both of those: bands at 146 k-points) on 16 vCPUs (Intel Xeon), summing to 11 min.", "BoltzTraP2, band interpolation and Boltzmann transport, 3 runs (11 atoms, 10 bands): from 16 s (491 irreducible k-points) to 40 s (967 irreducible k-points) on 4 vCPUs (AMD EPYC), summing to 86 s.", "Together these used 5.4 vCPU-hours."]}}